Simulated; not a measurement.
{"formula": "BaSiP2", "space_group": "I-42d", "property": "dielectric response", "method": {"name": "r²SCAN perturbation theory for the field, and r²SCAN+rVV10 finite displacements for the vibrations, at 0 K", "program": "dft", "known_error": "In our tests against measurements, in r²SCAN, electronic permittivities of main-group and closed-shell compounds were typically 4% too high (65 crystals), and static ones under 20 were 4% off (85, mostly measured at room temperature)."}, "notes": ["In our tests on crystals that have gaps under 1.5 eV and no Pb or Bi, the electronic permittivity was up to 40% off.", "The indices and the reflectance, at normal incidence, hold well below the gap and above the vibrations, and the polarisability is by Clausius and Mossotti's relation. A single permittivity is a mean over directions, and the single index and the reflectance follow from the mean electronic permittivity. The principal indices are listed lowest first, and the birefringence is their spread.", "Tensors have x along a and y in the plane of a and b, and a Born tensor is that of the atom at its site's listed position, with a row for each direction of the field.", "The listed frequencies are harmonic, at Γ and transverse, with each degenerate set given once. Stability away from Γ wasn't calculated.", "The static permittivity is for a cell that keeps its shape, so it leaves out any part from a piezoelectric strain."], "caution": "Some of these results are doubtful; see the notes after them.", "values": {"static_permittivity": 14.8, "electronic_permittivity": 9.07, "ionic_permittivity": 5.72, "refractive_index": 3.01, "principal_refractive_indices": [2.812, 3.107, 3.107], "birefringence": 0.295, "reflectance_below_the_gap": 0.251, "electronic_polarisability_Å3_per_formula_unit": 17.0, "static_permittivity_tensor": [[15.4, 0, 0], [0, 15.4, 0], [0, 0, 13.6]], "electronic_permittivity_tensor": [[9.65, 0, 0], [0, 9.65, 0], [0, 0, 7.9]], "born_charges_e": [{"site": "Ba", "mean": 2.59, "tensor": [[2.71, -0.04, 0], [0.04, 2.71, 0], [0, 0, 2.34]]}, {"site": "Si", "mean": 2.52, "tensor": [[2.98, -0.91, 0], [0.91, 2.98, 0], [0, 0, 1.58]]}, {"site": "P", "mean": -2.55, "tensor": [[-2.75, 0, 0], [0, -2.94, -0.13], [0, 0.05, -1.96]]}], "infrared_active_frequencies_cm-1": [86, 109, 124, 154, 220, 243, 415, 442, 467], "permittivity_that_each_adds": [0.07, 1.24, 0.77, 1.19, 0.52, 0.72, 0.14, 0.2, 0.86], "other_optical_frequencies_cm-1": [78, 161, 275, 295, 380, 388], "highest_polar_longitudinal_frequency_cm-1": 503}, "structure": {"cell": {"a": 7.07, "c": 7.798}, "sites": [["Ba", "4a", 0, 0, 0], ["Si", "4b", 0, 0, 0.5], ["P", "8d", 0.355, 0.25, 0.125]], "relaxed_in": "r²SCAN+rVV10", "starting_structure": "a calculated one from the Alexandria database"}, "ground_state": {"method": "r²SCAN+rVV10", "program": "dft", "energy_above_hull_meV_per_atom": 38, "magnetic_order": "none"}, "notes_on_the_results": {"notes": ["The least direct gap is only 0.99 eV in r²SCAN+rVV10, whose gaps are usually too narrow, so the electronic permittivity and the figures that grow with it may be too large. In our tests r²SCAN's ε∞ was 7% above measurement in GaAs, but 29% in Cu₂O, whose band edge has d states.", "Of the 5.72 that the ions add to the mean permittivity, 1.24 comes from the vibration at 109 cm⁻¹ (kinetic energy 39% Ba, 39% P and 22% Si), 1.19 from that at 154 cm⁻¹ (81% P and 19% Ba) and 0.86 from that at 467 cm⁻¹ (50% Si and 50% P). The polar vibrations' mean frequency, weighted by what each adds and taken over inverse squares, is 155 cm⁻¹.", "The lowest optical vibration's kinetic energy is 99% Ba, and the highest one's 50% Si and 50% P.", "The remaining notes are on the crystal's structure and ground state.", "The crystal lies 38 meV per atom above another structure of this formula, one from Alexandria in space group C2/c.", "At its size, the gap in r²SCAN+rVV10 is typically 20 to 40% too narrow, by our tests, and can be under half the real one."]}, "run_times": {"this_property": ["r²SCAN+rVV10 finite-difference Γ-point phonons with their ground state (8 atoms, 5×5×5 k-mesh): 33 s on 16 vCPUs (Intel Xeon).", "r²SCAN DFPT permittivity and Born charges with their ground state (8 atoms, 5×5×5 k-mesh, further k-points of its own for the field's response): 8 s on 16 vCPUs (Intel Xeon).", "Together these used 11 vCPU-minutes."]}}